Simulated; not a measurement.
{"material": "SrSnO₃/LaAl₀.₂₅Sc₀.₇₅O₃ on AgTaO₃(001)", "family": "junctions of perovskite oxides", "design": {"substrate": "AgTaO3", "face": "001", "first": "SrSnO3", "second": "LaAl0.25Sc0.75O3"}, "junction": "SrSnO₃/LaAl₀.₂₅Sc₀.₇₅O₃ on AgTaO₃(001)", "structure": "perovskite", "substrate": "AgTaO₃", "face": "(001)", "method": {"program": "dft", "version": "0.2.0 for most permittivities and relaxations of superlattices", "settings": "PAW at 520 eV. Each layer is relaxed in r²SCAN as a strained bulk crystal. Its band edges are those of a dielectric-dependent hybrid, which is PBE0 with its share of exact exchange set once to the inverse of the layer's electronic permittivity in r²SCAN. r²SCAN adds the shifts from a finer k-mesh and from spin–orbit coupling. The potentials at the atoms of an r²SCAN superlattice line up the two layers, whose middles are held while the interfaces relax, and the barriers are the mean of its two interfaces'."}, "check_against_measurements": {"summary": "The barrier for holes was compared with five measured junctions (Schafranek et al., 2011; Treske et al., 2015; Baniecki et al., 2017; Kim et al., 2019; Hoffmann et al., 2026), which are too few for a verdict. Two of the five are photoemission values that their authors think 0.3 and 0.4 eV too small, and two more junctions were left out since laboratories disagree. Its mean error was 0.58 eV in a value, more than the measured values' mean size of 0.34 eV, and 0.43 eV in a change between two junctions, which beats predicting no change (0.73 eV) only through one of the five. Two barriers calculated as 1.1 eV were measured as 0.16 and 0.30 eV, and one calculated as −0.54 eV as 0.15 eV. HSE06, which hadn't been chosen beforehand, did better on the same five, with 0.37 eV in a value and 0.16 eV in a change. The barrier for electrons did worse than predicting no change, with a mean error of 1.2 eV on six junctions, whose values were derived from valence offsets and gaps, or from tunnelling fits that their authors call underestimates (Kim et al., 2017 and 2019; Cho et al., 2021). Alloys and the gaps are unchecked.", "properties": {"barrier for holes": {"bar": "missed, with too few cases, an error in a change of 0.43 eV, against a bar of 0.35 and 0.73 for predicting no change, and an error in a value of 0.58 eV, against a bar of 0.17", "least_change_taken_as_resolved": "0.75 eV"}}, "failed": {"barrier for electrons": "an error in a change of 0.83 eV, against a bar of 0.13 and 0.27 for predicting no change"}}, "warnings": "An alloy is one small ordered cell, the interfaces are undoped, and the atoms don't vibrate. Whether a layer could be grown, or would relax its strain, separate or take another structure, is untested. Each bulk layer keeps a centre of inversion, so a ferroelectric is calculated unpolarised. The superlattice's free planes can polarise. In five junctions with a titanate, barring their moves in the plane changed the r²SCAN line-up by up to 0.05 eV. Relaxed in the DFT code's r²SCAN, eleven alloys' lattice constants lay from 0.1% below to 0.8% above the interpolated ones, so an alloy's strains can be out by that much. Two B cations in equal amounts are in rock-salt order, whose gap may be far from a random alloy's. The layers share an AO plane at one interface and a BO₂ plane at the other, and the barriers are the mean of the two. Those planes leave no charge even where the cations' valences differ, so any electron gas is left out.", "definitions": "The barrier for electrons is the second layer's conduction edge less the first's, and that for holes is the first's valence edge less the second's. Of the four methods, the last is the result, and the only one that the check against measurements speaks of. The substrate only sets the lattice in the plane. Strain is positive under tension, against a lattice that in an alloy is interpolated linearly between calculated ones.", "barriers_from_the_first_layer_into_the_second_eV": {"r²SCAN": {"electrons": 2.147, "holes": -0.513}, "HSE06": {"electrons": 2.602, "holes": -0.608}, "dielectric-dependent hybrid": {"electrons": 2.478, "holes": -0.847}, "that hybrid with spin–orbit coupling": {"electrons": 2.48, "holes": -0.855}}, "calculated_alignment": "staggered (type II)", "layers": [{"material": "SrSnO₃", "is_an_ordered_model_of_an_alloy": false, "strains_along_the_cell_vectors_in_the_plane_percent": [-2.95, -2.95], "principal_strains_in_the_plane_percent": [-2.95, -2.95], "strain_along_the_growth_percent": 3.19, "mean_bonds_A": {"Sn–O": 2.041}, "mean_B_O_B_angles_degrees": {"in the plane": 153.5, "across the plane": 179.9}, "electronic_permittivity_r2scan": 3.92, "share_of_exact_exchange": 0.255, "orbitals_of_the_edges_r2scan": {"valence": {"O 2p": 0.986, "Sr 4p": 0.01}, "conduction": {"O 2s": 0.257, "O 2p": 0.146, "Sn 5s": 0.508, "Sr 4s": 0.007, "Sr 5s": 0.081}}, "gap_eV": {"r²SCAN": 2.937, "HSE06": 3.883, "dielectric-dependent hybrid": 4.662, "that hybrid with spin–orbit coupling": 4.667}, "structure_before_relaxing_A": {"symbols": ["O", "O", "O", "O", "O", "O", "O", "O", "O", "O", "O", "O", "Sn", "Sn", "Sn", "Sn", "Sr", "Sr", "Sr", "Sr"], "cell": [[5.554, 0.0, 0.0], [0.0, 5.554, 0.0], [0.0, 0.0, 8.240886]], "positions": [[1.24965, 1.52735, -0.206011], [4.02665, 1.24965, 0.206011], [1.52735, 4.30435, -0.206011], [4.30435, 4.02665, 0.206011], [0.277716, 0.0, 2.060222], [2.499284, 2.777, 2.060222], [1.52735, 1.24965, 4.326454], [4.30435, 1.52735, 3.914433], [1.24965, 4.02665, 4.326454], [4.02665, 4.30435, 3.914433], [-0.277716, 0.0, 6.180665], [3.054716, 2.777, 6.180665], [0.0, 0.0, 0.0], [2.777, 2.777, 0.0], [0.0, 0.0, 4.120443], [2.777, 2.777, 4.120443], [2.777, 0.0, 2.060222], [0.0, 2.777, 2.060222], [2.777, 0.0, 6.180665], [0.0, 2.777, 6.180665]]}, "structure_after_relaxing_A": {"symbols": ["O", "O", "O", "O", "O", "O", "O", "O", "O", "O", "O", "O", "Sn", "Sn", "Sn", "Sn", "Sr", "Sr", "Sr", "Sr"], "cell": [[5.554, 0.0, 0.0], [0.0, 5.554, 0.0], [0.0, -0.000541, 8.352573]], "positions": [[1.061598, 1.714864, 8.351565], [3.838598, 1.061595, 0.001008], [1.715402, 4.491864, 8.351565], [4.492402, 3.838595, 0.001008], [0.00158, -0.000135, 2.088143], [2.77542, 2.776865, 2.088143], [1.715402, 1.061324, 4.177295], [4.492402, 1.715135, 4.175278], [1.061598, 3.838324, 4.177295], [3.838598, 4.492135, 4.175278], [5.55242, -0.000406, 6.26443], [2.77858, 2.776594, 6.26443], [0.0, -0.0, 0.0], [2.777, 2.777, 0.0], [0.0, -0.00027, 4.176287], [2.777, 2.77673, 4.176287], [2.776672, -0.000135, 2.088143], [0.000328, 2.776865, 2.088143], [2.777328, -0.000406, 6.26443], [-0.000328, 2.776594, 6.26443]]}}, {"material": "LaAl₀.₂₅Sc₀.₇₅O₃", "is_an_ordered_model_of_an_alloy": true, "strains_along_the_cell_vectors_in_the_plane_percent": [-1.52, -1.52], "principal_strains_in_the_plane_percent": [-1.52, -1.52], "strain_along_the_growth_percent": 1.55, "mean_bonds_A": {"Al–O": 1.94, "Sc–O": 2.075}, "mean_B_O_B_angles_degrees": {"in the plane": 152.5, "across the plane": 154.5}, "electronic_permittivity_r2scan": 4.6, "share_of_exact_exchange": 0.217, "orbitals_of_the_edges_r2scan": {"valence": {"O 2p": 0.97, "La 5p": 0.009, "La 5d": 0.01, "La 4f": 0.005}, "conduction": {"O 2p": 0.038, "Sc 3d": 0.551, "La 5d": 0.157, "La 4f": 0.251}}, "gap_eV": {"r²SCAN": 4.571, "HSE06": 5.876, "dielectric-dependent hybrid": 6.292, "that hybrid with spin–orbit coupling": 6.292}, "structure_before_relaxing_A": {"symbols": ["O", "O", "O", "O", "O", "O", "O", "O", "O", "O", "O", "O", "Al", "Sc", "Sc", "Sc", "La", "La", "La", "La"], "cell": [[5.554, 0.0, 0.0], [0.0, 5.554, 0.0], [0.0, 0.0, 8.050883]], "positions": [[1.24965, 1.52735, -0.201251], [4.02665, 1.24965, 0.201251], [1.52735, 4.30435, -0.201251], [4.30435, 4.02665, 0.201251], [0.277729, 0.0, 2.012721], [2.499271, 2.777, 2.012721], [1.24965, 1.52735, 4.226693], [4.02665, 1.24965, 3.824191], [1.52735, 4.30435, 4.226693], [4.30435, 4.02665, 3.824191], [-0.277729, 0.0, 6.038162], [3.054729, 2.777, 6.038162], [0.0, 0.0, 0.0], [2.777, 2.777, 0.0], [0.0, 0.0, 4.025442], [2.777, 2.777, 4.025442], [2.777, 0.0, 2.012721], [0.0, 2.777, 2.012721], [2.777, 0.0, 6.038162], [0.0, 2.777, 6.038162]]}, "structure_after_relaxing_A": {"symbols": ["O", "O", "O", "O", "O", "O", "O", "O", "O", "O", "O", "O", "Al", "Sc", "Sc", "Sc", "La", "La", "La", "La"], "cell": [[5.554, 0.0, 0.0], [0.0, 5.554, 0.0], [0.029103, 0.021, 8.100614]], "positions": [[1.200517, 1.505829, 7.770893], [4.085653, 1.178958, 0.331898], [1.49745, 4.396043, 7.768716], [4.382586, 4.069172, 0.329721], [0.451991, 0.09718, 1.932633], [2.33357, 2.885179, 2.012743], [1.098873, 1.701847, 4.418719], [3.878954, 1.092171, 3.668939], [1.704149, 4.482829, 4.431676], [4.48423, 3.873153, 3.681896], [5.131112, -0.076179, 6.167982], [3.249534, 2.689821, 6.087871], [-0.0, -0.0, 0.0], [2.777, 2.777, 0.0], [0.014552, 0.0105, 4.050307], [2.791552, 2.7875, 4.050307], [2.82866, -0.153539, 1.972959], [-0.031731, 2.604899, 1.968866], [2.754444, 0.174539, 6.127655], [0.060834, 2.970101, 6.131749]]}}], "superlattice": {"thicknesses_A": {"LaAl₀.₂₅Sc₀.₇₅O₃": 22.3, "SrSnO₃": 27.1}, "atoms_held": [1, 3, 6, 8, 11, 14, 17, 20, 23, 26, 29, 31, 34, 36, 39, 42, 45, 48, 51, 53, 56, 59, 63, 66, 70, 73, 76, 79, 82, 85, 89, 92, 95, 98, 102, 105, 108, 111, 115, 118], "structure_before_relaxing_A": {"symbols": ["O", "O", "O", "O", "O", "O", "O", "O", "O", "O", "O", "O", "O", "O", "O", "O", "O", "O", "O", "O", "O", "O", "O", "O", "O", "O", "O", "O", "O", "O", "O", "O", "O", "Al", "Al", "Al", "Sc", "Sc", "Sc", "Sc", "Sc", "Sc", "Sc", "Sc", "La", "La", "La", "La", "La", "La", "La", "La", "La", "La", "La", "O", "O", "O", "O", "O", "O", "O", "O", "O", "O", "O", "O", "O", "O", "O", "O", "O", "O", "O", "O", "O", "O", "O", "O", "O", "O", "O", "O", "O", "O", "O", "O", "O", "O", "O", "O", "O", "O", "O", "Sn", "Sn", "Sn", "Sn", "Sn", "Sn", "Sn", "Sn", "Sn", "Sn", "Sn", "Sn", "Sn", "Sr", "Sr", "Sr", "Sr", "Sr", "Sr", "Sr", "Sr", "Sr", "Sr", "Sr", "Sr", "Sr"], "cell": [[5.554, 0.0, 0.0], [0.0, 5.554, 0.0], [0.080033, 0.055992, 49.422551]], "positions": [[1.251447, 1.540821, 49.09283], [1.200517, 1.505829, 7.770893], [1.22962, 1.526829, 15.871507], [4.114756, 1.199958, 8.432512], [4.143859, 1.220958, 16.533126], [1.54838, 4.431035, 49.090653], [1.49745, 4.396043, 7.768716], [1.526553, 4.417043, 15.86933], [4.411689, 4.090172, 8.430335], [4.440792, 4.111172, 16.530949], [0.451991, 0.09718, 1.932633], [0.481094, 0.11818, 10.033247], [0.510197, 0.13918, 18.133861], [2.33357, 2.885179, 2.012743], [2.362673, 2.906179, 10.113357], [2.391776, 2.927179, 18.213971], [1.098873, 1.701847, 4.418719], [1.127976, 1.722847, 12.519333], [1.157079, 1.743847, 20.619947], [3.878954, 1.092171, 3.668939], [3.908057, 1.113171, 11.769553], [3.93716, 1.134171, 19.870167], [1.704149, 4.482829, 4.431676], [1.733252, 4.503829, 12.53229], [1.762355, 4.524829, 20.632904], [4.48423, 3.873153, 3.681896], [4.513333, 3.894153, 11.78251], [4.542436, 3.915153, 19.883124], [5.131112, 5.477821, 6.167982], [5.160215, 5.498821, 14.268596], [3.249534, 2.689821, 6.087871], [3.278637, 2.710821, 14.188485], [3.30774, 2.731821, 22.289099], [-0.0, -0.0, -0.0], [0.029103, 0.021, 8.100614], [0.058206, 0.042, 16.201228], [2.806103, 2.798, 8.100614], [2.835206, 2.819, 16.201228], [0.014552, 0.0105, 4.050307], [0.043655, 0.0315, 12.150921], [0.072758, 0.0525, 20.251535], [2.791552, 2.7875, 4.050307], [2.820655, 2.8085, 12.150921], [2.849758, 2.8295, 20.251535], [2.82866, 5.400461, 1.972959], [2.857763, 5.421461, 10.073573], [2.886866, 5.442461, 18.174187], [5.522269, 2.604899, 1.968866], [5.551372, 2.625899, 10.06948], [5.580475, 2.646899, 18.170094], [2.754444, 0.174539, 6.127655], [2.783547, 0.195539, 14.228269], [0.060834, 2.970101, 6.131749], [0.089937, 2.991101, 14.232363], [0.11904, 3.012101, 22.332977], [1.141631, 1.77302, 24.363824], [1.141631, 1.772479, 32.716397], [1.141631, 1.771938, 41.06897], [3.918631, 1.11921, 24.36584], [3.918631, 1.118669, 32.718413], [3.918631, 1.118128, 41.070986], [3.838598, 1.061595, 0.001008], [1.795435, 4.55002, 24.363824], [1.795435, 4.549479, 32.716397], [1.795435, 4.548938, 41.06897], [4.572435, 3.89621, 24.36584], [4.572435, 3.895669, 32.718413], [4.572435, 3.895128, 41.070986], [4.492402, 3.838595, 0.001008], [0.081613, 0.05748, 26.452975], [0.081613, 0.056939, 34.805548], [0.081613, 0.056398, 43.158121], [2.855453, 2.83448, 26.452975], [2.855453, 2.833939, 34.805548], [2.855453, 2.833398, 43.158121], [1.795435, 1.118939, 28.542127], [1.795435, 1.118398, 36.8947], [1.795435, 1.117857, 45.247273], [4.572435, 1.77275, 28.54011], [4.572435, 1.772209, 36.892683], [4.572435, 1.771668, 45.245256], [1.141631, 3.895939, 28.542127], [1.141631, 3.895398, 36.8947], [1.141631, 3.894857, 45.247273], [3.918631, 4.54975, 28.54011], [3.918631, 4.549209, 36.892683], [3.918631, 4.548668, 45.245256], [0.078453, 0.05775, 22.276689], [0.078453, 0.057209, 30.629262], [0.078453, 0.056668, 38.981835], [0.078453, 0.056127, 47.334408], [2.858613, 2.834209, 30.629262], [2.858613, 2.833668, 38.981835], [2.858613, 2.833127, 47.334408], [0.080033, 0.057615, 24.364832], [0.080033, 0.057074, 32.717405], [0.080033, 0.056533, 41.069978], [2.857033, 2.834615, 24.364832], [2.857033, 2.834074, 32.717405], [2.857033, 2.833533, 41.069978], [2.777, 2.777, -0.0], [0.080033, 0.057345, 28.541119], [0.080033, 0.056804, 36.893692], [0.080033, 0.056263, 45.246265], [2.857033, 2.834345, 28.541119], [2.857033, 2.833804, 36.893692], [2.857033, 2.833263, 45.246265], [2.856705, 0.05748, 26.452975], [2.856705, 0.056939, 34.805548], [2.856705, 0.056398, 43.158121], [0.080361, 2.83448, 26.452975], [0.080361, 2.833939, 34.805548], [0.080361, 2.833398, 43.158121], [2.857361, 0.05775, 22.276689], [2.857361, 0.057209, 30.629262], [2.857361, 0.056668, 38.981835], [2.857361, 0.056127, 47.334408], [0.079705, 2.834209, 30.629262], [0.079705, 2.833668, 38.981835], [0.079705, 2.833127, 47.334408]]}, "structure_after_relaxing_A": {"symbols": ["O", "O", "O", "O", "O", "O", "O", "O", "O", "O", "O", "O", "O", "O", "O", "O", "O", "O", "O", "O", "O", "O", "O", "O", "O", "O", "O", "O", "O", "O", "O", "O", "O", "Al", "Al", "Al", "Sc", "Sc", "Sc", "Sc", "Sc", "Sc", "Sc", "Sc", "La", "La", "La", "La", "La", "La", "La", "La", "La", "La", "La", "O", "O", "O", "O", "O", "O", "O", "O", "O", "O", "O", "O", "O", "O", "O", "O", "O", "O", "O", "O", "O", "O", "O", "O", "O", "O", "O", "O", "O", "O", "O", "O", "O", "O", "O", "O", "O", "O", "O", "Sn", "Sn", "Sn", "Sn", "Sn", "Sn", "Sn", "Sn", "Sn", "Sn", "Sn", "Sn", "Sn", "Sr", "Sr", "Sr", "Sr", "Sr", "Sr", "Sr", "Sr", "Sr", "Sr", "Sr", "Sr", "Sr"], "cell": [[5.554, 0.0, 0.0], [0.0, 5.554, 0.0], [0.080033, 0.055992, 49.422551]], "positions": [[1.413115, 1.393586, 49.214494], [1.200517, 1.505829, 7.770893], [1.231565, 1.530895, 15.862949], [4.114756, 1.199958, 8.432512], [4.146775, 1.233363, 16.522495], [1.441263, 4.260163, 49.228909], [1.49745, 4.396043, 7.768716], [1.521949, 4.419722, 15.866431], [4.411689, 4.090172, 8.430335], [4.435294, 4.123779, 16.528972], [0.368629, 0.065928, 1.919083], [0.481094, 0.11818, 10.033247], [0.496491, 0.149446, 18.111277], [2.429424, 2.824436, 1.963811], [2.362673, 2.906179, 10.113357], [2.412205, 2.921096, 18.204465], [1.075643, 1.725135, 4.352217], [1.127976, 1.722847, 12.519333], [1.117387, 1.794605, 20.546458], [3.82745, 1.04448, 3.681074], [3.908057, 1.113171, 11.769553], [3.945115, 1.162065, 19.8547], [1.726325, 4.500506, 4.356185], [1.733252, 4.503829, 12.53229], [1.739693, 4.517815, 20.504674], [4.528543, 3.821272, 3.693344], [4.513333, 3.894153, 11.78251], [4.548147, 3.91901, 19.939059], [5.138529, 5.477131, 6.152386], [5.160215, 5.498821, 14.268596], [3.234024, 2.692855, 6.072009], [3.278637, 2.710821, 14.188485], [3.236467, 2.802514, 22.349572], [0.038548, -0.030211, -0.075313], [0.029103, 0.021, 8.100614], [0.052922, 0.051749, 16.192879], [2.806103, 2.798, 8.100614], [2.838028, 2.823654, 16.199014], [-0.002793, 0.01133, 4.02088], [0.043655, 0.0315, 12.150921], [0.092277, 0.074179, 20.196439], [2.808342, 2.786219, 4.0364], [2.820655, 2.8085, 12.150921], [2.836576, 2.843658, 20.242725], [2.775335, 5.462167, 1.915106], [2.857763, 5.421461, 10.073573], [2.877035, 5.456359, 18.175914], [5.54915, 2.661256, 1.920146], [5.551372, 2.625899, 10.06948], [5.582537, 2.670281, 18.171063], [2.751439, 0.166579, 6.106834], [2.783547, 0.195539, 14.228269], [0.061349, 2.96412, 6.114736], [0.089937, 2.991101, 14.232363], [0.113597, 3.05764, 22.208159], [1.164118, 1.780471, 24.121428], [1.141631, 1.772479, 32.716397], [1.1326, 1.780598, 41.053849], [3.931561, 1.158875, 24.61435], [3.918631, 1.118669, 32.718413], [3.92172, 1.12334, 41.110327], [4.189768, 1.29333, 0.250842], [1.741167, 4.516576, 24.153921], [1.795435, 4.549479, 32.716397], [1.802626, 4.556505, 41.054345], [4.567739, 3.931565, 24.599208], [4.572435, 3.895669, 32.718413], [4.566149, 3.900202, 41.111276], [4.248468, 4.159408, 0.263493], [0.287127, 0.10044, 26.458541], [0.081613, 0.056939, 34.805548], [0.182031, 0.038151, 43.199532], [2.656569, 2.860982, 26.462562], [2.855453, 2.833939, 34.805548], [2.753208, 2.812944, 43.180004], [1.805146, 1.106356, 28.62751], [1.795435, 1.118398, 36.8947], [1.773504, 1.133072, 45.418046], [4.550572, 1.741751, 28.477937], [4.572435, 1.772209, 36.892683], [4.577132, 1.767376, 45.174394], [1.139252, 3.886196, 28.621579], [1.141631, 3.895398, 36.8947], [1.163054, 3.903946, 45.409269], [3.948846, 4.515779, 28.470675], [3.918631, 4.549209, 36.892683], [3.909233, 4.545618, 45.168039], [-0.230862, -0.022187, 22.340456], [0.026288, 0.063883, 30.630235], [0.078453, 0.056668, 38.981835], [-0.15225, 0.043851, 47.427601], [2.912195, 2.845731, 30.63049], [2.858613, 2.833668, 38.981835], [3.105259, 2.838684, 47.33903], [0.057002, 0.090857, 24.380443], [0.080033, 0.057074, 32.717405], [0.085511, 0.059228, 41.097235], [2.884227, 2.858848, 24.38708], [2.857033, 2.834074, 32.717405], [2.849958, 2.835904, 41.081856], [2.769771, 2.750193, -0.078577], [0.09589, 0.048915, 28.546846], [0.080033, 0.056804, 36.893692], [0.06002, 0.047648, 45.333631], [2.846241, 2.823196, 28.548178], [2.857033, 2.833804, 36.893692], [2.871142, 2.826053, 45.261612], [2.841493, 0.020947, 26.485671], [2.856705, 0.056939, 34.805548], [2.835383, 0.081386, 43.187207], [0.09798, 2.805849, 26.484289], [0.080361, 2.833939, 34.805548], [0.095454, 2.858794, 43.188313], [2.822744, 0.235587, 22.245021], [2.878531, 0.03007, 30.63999], [2.857361, 0.056668, 38.981835], [2.843202, 0.000697, 47.397438], [0.062829, 2.810049, 30.639172], [0.079705, 2.833668, 38.981835], [0.104879, 2.775177, 47.398814]]}}, "run_times": ["r²SCAN relaxation of a strained layer in the DFT code, 4 runs (20 atoms): 56 to 107 s each on 16 vCPUs (AMD EPYC, Intel Xeon).", "r²SCAN bands and permittivity of a strained layer in the DFT code, 2 runs (20 atoms): 113 to 136 s each on 16 vCPUs (AMD EPYC, Intel Xeon).", "r²SCAN, HSE06, dielectric-dependent hybrid and spin–orbit levels of a strained layer in the DFT code, 2 runs (20 atoms): 142 to 200 s each on 16 vCPUs (AMD EPYC, Intel Xeon).", "r²SCAN relaxation of the superlattice (120 atoms): 137 s on 16 vCPUs (AMD EPYC)."]}